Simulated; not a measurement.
{"formula": "Cd0.114Zn0.886Se", "space_group": "P6_3mc", "property": "random alloy", "of": {"alloy": "Cd1-xZnxSe", "x": 0.886}, "method": {"name": "r²SCAN+rVV10 on a special quasirandom cell of 88 atoms, at 0 K and without the entropy of mixing; the gap is HSE06's without spin–orbit coupling, self-consistent on one k-point, plus what a dense mesh adds in the end members, and with degenerate band edges averaged", "program": "The DFT code, and icet 4.0 for the arrangement", "known_error": "In our tests on 14 alloys of tetrahedral semiconductors, the gap (with spin–orbit coupling, where that was calculated) was on average 0.2 eV narrower than the measured one (mostly at low temperature); outside the nitrides the bowing was on average 0.1 eV off, and usually too small; and six alloys' interaction parameters lay on average 0.03 eV from those fitted to phase diagrams, usually above."}, "notes": ["The gap with spin–orbit coupling is HSE06's, less the 0.12 eV that the coupling takes from the end members' gaps in r²SCAN+rVV10, in proportion.", "The distances are means over each shared site's 4 nearest atoms.", "The formation energy is relative to hcp Cd, hcp Zn and trigonal Se.", "Our list of phases has no other structure of this formula, so none was compared."], "values": {"band_gap_eV": 2.37, "band_gap_with_spin_orbit_eV": 2.25, "gap_type": "direct", "valence_top_at": "Γ", "conduction_bottom_at": "Γ", "bowing_at_this_x_eV": 0.44, "end_members_gaps_in_this_structure_eV": {"CdSe": 1.58, "ZnSe": 2.52}, "mixing_energy_meV_per_atom": 5.6, "interaction_parameter_eV_per_shared_site": 0.11, "formation_energy_eV_per_atom": -0.807, "density_g_per_cm3": 5.39, "volume_Å3_per_atom": 23.06, "volume_above_vegards_law_percent": -0.1, "mean_nearest_neighbour_distances_Å": {"Cd–Se": 2.61, "Zn–Se": 2.45}}, "structure": {"cell": {"a": 4.017, "c": 6.599}, "sites": [[{"Cd": 0.114, "Zn": 0.886}, "2b", "1/3", "2/3", 0], ["Se", "2b", "1/3", "2/3", 0.374]], "relaxed_in": "r²SCAN+rVV10", "starting_structure": "one between the relaxed CdSe and ZnSe, both begun in the structure of CdSe, which is a measured one from the Crystallography Open Database"}, "ground_state": {"method": "r²SCAN+rVV10", "program": "dft", "energy_above_hull_meV_per_atom": 9}, "notes_on_the_results": {"notes": ["Among measured and predicted phases the hull is of ZnSe (F-43m) and CdSe (P6_3mc), and lies 3 meV per atom below the end members in this structure, from which the mixing energy is taken.", "The structure is the supercell's average, in CdSe's symmetry, and the atoms lie up to 0.20 Å from its sites. A learned potential took the relaxation's first steps, and DFT finished it."]}, "run_times": {"this_property": ["r²SCAN+rVV10 single point, 6 runs (4 atoms): from 7 s (486 k-points) to 16 s (108 k-points, spin-polarised) on 4 vCPUs, summing to 60 s.", "r²SCAN+rVV10 relaxation, 2 runs (4 atoms, 4 steps): 10 s (144 k-points) and 16 s (108 k-points) on 4 vCPUs.", "r²SCAN+rVV10 relaxation (88 atoms, 2×2×2 k-mesh, 4 steps): 19 min on 16 vCPUs (AMD EPYC).", "r²SCAN+rVV10 single point with band energies, 6 runs (4 atoms): from 3 s (144 k-points, bands at 3 k-points) to 8 s (108 k-points, bands at 64 k-points) on 4 vCPUs, summing to 33 s.", "r²SCAN+rVV10 single point with band energies (88 atoms, 1 k-point, bands at 1 k-point): 1.9 min on 16 vCPUs (Intel Xeon).", "The learned potential PET-MAD, first guess at the structure, which DFT may not use (4 atoms): 12 s on 4 vCPUs (Intel Xeon).", "The learned potential PET-MAD, relaxations of the shaken end members, with the choice of their supercell (88 atoms): 26 s on 4 vCPUs (Intel Xeon).", "HSE06 single point with band energies, 4 runs (4 atoms, bands at 1 k-point): from 18 s (196 k-points) to 43 s (22 k-points) on 16 vCPUs (AMD EPYC), summing to 1.8 min.", "icet and the learned potential PET-MAD, search for a special quasirandom structure, and its relaxation to start DFT from (88 atoms): 29 s on 4 vCPUs (Intel Xeon).", "r²SCAN+rVV10+SOC single point with band energies, 2 runs (4 atoms, 22 k-points, bands at 1 k-point): 12 to 15 s each on 4 vCPUs (AMD EPYC).", "HSE06 single point with unfolded bands (88 atoms, 1 k-point, bands at 1 k-point): 8.3 min on 32 vCPUs (AMD EPYC).", "Together these used 11 vCPU-hours.", "Its runs, timed or not, include those on its pure end members."]}}